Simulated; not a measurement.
{"formula": "BaLa2In2O7", "space_group": "P4_2/mnm", "property": "vacancy", "of": {"defect": "Ba vacancy", "charge": 0}, "method": {"name": "r²SCAN supercell, relaxed in a fixed cell", "program": "dft", "known_error": "In 25 pure metals the vacancy's energy was 0.3 eV from the measured one on average and up to 1.1 eV off, and five vacancies other than O's in compounds with a gap were 0.2 to 1.1 eV too low; no alloy or metallic compound was checked, and of magnetic compounds only two oxides, whose O vacancies were 0.3 and 0.9 eV too high."}, "notes": ["It is in a supercell of 192 atoms that repeats every 11.9 Å.", "In the compound the chemical potential of Ba is at most its element's, and wherever it is lower, the vacancy costs less by as much.", "Only the neutral defect was calculated, though in a crystal with a gap a charged one may cost less.", "The remaining notes are on the crystal's structure and ground state.", "The gap in r²SCAN is typically 20 to 30% too narrow, by our tests."], "caution": "Some of these results are doubtful; see the notes after them.", "values": {"formation_energy_with_its_atom_put_in_its_element_eV": 8.63, "the_same_with_no_atom_moved_eV": 10.09, "element_as": "bcc Ba (space group Im-3m)", "change_of_net_moment_muB": 0.0}, "structure": {"cell": {"a": 5.942, "c": 20.798}, "sites": [["Ba", "4f", 0.2421, 0.2421, 0], ["La", "8j", 0.2257, 0.2257, 0.1846], ["In", "8j", 0.2424, 0.2424, 0.3989], ["O", "4e", 0, 0, 0.0914], ["O", "4e", 0, 0, 0.3679], ["O", "4g", 0.2969, 0.7031, 0], ["O", "8h", 0, 0.5, 0.1131], ["O", "8j", 0.3136, 0.3136, 0.29]], "relaxed_in": "r²SCAN", "starting_structure": "a measured one from the Crystallography Open Database"}, "ground_state": {"method": "r²SCAN", "program": "dft", "energy_above_hull_meV_per_atom": 0, "magnetic_order": "none"}, "notes_on_the_results": {"notes": ["Relaxing moves the nearest atoms: 10 O by 0.10 to 0.35 Å outwards.", "The crystal's gap in r²SCAN is 3.27 eV, and the vacancy leaves 2.0 holes in the valence band or near it. Electrons or holes crowd the band of so small a cell, and an estimate of that, 0.23 eV, has been taken off the energy. Even so, the vacancy's energy can lie 0.5 eV from a lone one's.", "Many real oxides, nitrides and halides trap a hole on one or two anions beside a cation's vacancy, and a functional without exact exchange tends to spread it. So such a vacancy's empty levels may lie much deeper in the gap, and nothing here shows that it is a shallow acceptor.", "A learned potential (PET-OMat) gave DFT its first guess, and found no other low minimum by pushing the atoms around this vacancy. From the undistorted crystal, DFT reached the same energy. Four further starting structures for DFT had a new bond between two of the vacancy's anions. Those gave no clearly lower form. Also relaxed: the same site from a starting structure with bonded anions, 0.92 eV higher (its largest move is O's 1.56 Å and its shortest new contact is O–O at 1.53 Å); the same site from a starting structure with bonded anions, 0.99 eV higher (its largest move is O's 1.70 Å and its shortest new contact is O–O at 1.52 Å); the same site from a starting structure with bonded anions, 1.26 eV higher (its largest move is O's 1.70 Å and its shortest new contact is O–O at 1.51 Å); the same site from a starting structure with bonded anions, 1.54 eV higher."]}, "run_times": {"this_property": ["Choice of a supercell: 2 s on 16 vCPUs (AMD EPYC).", "The learned potential PET-OMat, relaxations of a supercell with a vacancy (191 atoms, 1 defect position): 2.6 min on 16 vCPUs (AMD EPYC).", "r²SCAN relaxation in a fixed cell, 7 runs (4 k-points): from 98 s (192 atoms, 6 steps) to 8.2 min (191 atoms, 11 steps) on 16 vCPUs (Intel Xeon), summing to 29 min.", "r²SCAN single point, 15 runs: from 11 s (48 atoms, 32 k-points) to 7.0 min (191 atoms, 4 k-points, spin-polarised) on 16 vCPUs (Intel Xeon), summing to 48 min.", "r²SCAN single point (48 atoms, 16 k-points): 25 s on 4 vCPUs (Intel Xeon 6975P-C).", "Together these used 21 vCPU-hours.", "Its runs, timed or not, include those on the perfect crystal, but not any shared ones behind its element's energy."]}}